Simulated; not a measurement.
{"formula": "CoNb3Te8", "space_group": "P-6m2", "property": "a calculation that gave no result", "of": {"calculation": "magnetocrystalline anisotropy", "settings": {"functional": "r2SCAN", "self-consistent": false}}, "method": {"name": "magnetocrystalline anisotropy, for the crystal as relaxed in r²SCAN+rVV10", "program": "dft"}, "notes": ["The remaining notes are on the crystal's structure and ground state.", "r²SCAN+rVV10 can give a metal moments that are too large, or that the real one lacks, and can choose the wrong order."], "caution": "The crystal's structure or ground state is in some doubt; see the notes after the results.", "structure": {"cell": {"a": 3.694, "c": 26.794}, "sites": [["Co", "1a", 0, 0, 0], ["Nb", "1d", "1/3", "2/3", 0.5], ["Nb", "2g", 0, 0, 0.2394], ["Te", "2g", 0, 0, 0.4319], ["Te", "2h", "1/3", "2/3", 0.0535], ["Te", "2i", "2/3", "1/3", 0.1716], ["Te", "2i", "2/3", "1/3", 0.3074]], "relaxed_in": "r²SCAN+rVV10", "starting_structure": "a calculated one, made by putting other elements into a structure from the Materials Project or the Crystallography Open Database and relaxing it with the learned potential PET-OMat"}, "ground_state": {"method": "r²SCAN+rVV10", "program": "dft", "energy_above_hull_meV_per_atom": 48, "magnetic_order": "ferrimagnetic", "kind_of_order_is_decided_in_this_method": false}, "notes_on_the_results": {"notes": ["The anisotropy is not settled, since the spins' response to spin–orbit coupling could not be solved.", "The remaining notes are on the crystal's structure and ground state.", "The magnetic order is undecided, since the lowest states are too close to rank with confidence.", "In its magnetic order, a distortion shifts atoms by up to 0.01 Å, which is averaged out in the structure that is given."]}, "run_times": {"this_calculation": ["r²SCAN single point with force-theorem magnetic anisotropy, stopped by an error (12 atoms, 144 k-points, spin-polarised): 2.0 min on 16 vCPUs (Intel Xeon)."]}}